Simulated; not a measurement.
{"formula": "SrMn2(PO4)2", "space_group": "R-3", "property": "magnetic ground state among collinear orders", "method": {"name": "r²SCAN+U (U = 1.7 eV on Mn)", "program": "dft", "known_error": "On oxides and halides with a U in our tests, it told rightly whether a magnet has a net moment or is an antiferromagnet in 158 of 184, missed measured ordered moments by 0.3 μB on average, and gave an order to 10 of 11 that really have none. Its competing phases and elements may have used any of our builds. Put on one zero, their energies agreed within 0.13 meV per atom in nine of ten, but about one magnetic run in fifty ended in another state."}, "notes": ["The moments are spins alone, and a site's is that within a sphere whose radius is about 0.4 of its atom's shortest bond.", "In our tests on oxides of divalent Mn or Ni, the gap in r²SCAN with a U was mostly too narrow, by up to 1.8 eV."], "caution": "Some of these results are doubtful; see the notes after them.", "values": {"magnetic_order": "antiferromagnetic", "kind_of_order_is_decided_in_this_method": true, "net_moment_μB_per_formula_unit": 0.0, "site_moments_μB": {"Mn": [4.21, -4.21]}, "list_of_orders": [{"order": "the ground state's order (spins opposed in all of the Mn–Mn pairs at 2.95 Å and all at 7.06 Å)", "energy_meV_per_magnetic_atom": -63}, {"order": "spins opposed in all of the Mn–Mn pairs at 2.95 Å and none at 7.06 Å", "energy_meV_per_magnetic_atom": -63}, {"order": "spins opposed in 2/3 of the Mn–Mn pairs at 2.95 Å and 2/3 at 7.06 Å", "energy_meV_per_magnetic_atom": -41}, {"order": "spins opposed in 2/3 of the Mn–Mn pairs at 2.95 Å and 1/3 at 7.06 Å", "energy_meV_per_magnetic_atom": -41}, {"order": "parallel spins", "energy_meV_per_magnetic_atom": 0}]}, "structure": {"cell": {"a": 4.964, "c": 21.474}, "sites": [["Sr", "3a", 0, 0, 0], ["Mn", "6c", 0, 0, 0.1782], ["P", "6c", 0, 0, 0.4164], ["O", "6c", 0, 0, 0.3463], ["O", "18f", 0.0233, 0.3884, 0.2255]], "relaxed_in": "r²SCAN+U (U = 1.7 eV on Mn)", "starting_structure": "a calculated one from the Open Quantum Materials Database"}, "ground_state": {"method": "r²SCAN+U", "program": "dft", "energy_above_hull_meV_per_atom": 36}, "notes_on_the_results": {"notes": ["By their coarse meshes of k-points, the list's energies can be several meV off.", "The crystal lies 36 meV per atom above another structure of this formula, one from the Materials Project in space group P-1.", "Spins are opposed in all of the Mn–Mn pairs at 2.91 Å. The spins form alternating (101) layers, 1.5 to 2.7 Å apart.", "This is the lowest state found from eight collinear starts. The list's distances and energies, per Mn, are from rougher runs with fewer k-points, on the structure relaxed from parallel spins. With the two compared states relaxed and with the full k-points, this state lies 69 meV per Mn below parallel spins. The list leaves out further states, from −24 up."]}}